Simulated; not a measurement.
{"series": "P in place of the X (X is the site's own atom), at the dangling bond that H127 leaves in a stack of SiO₂ on Si(110), and in stacks of the same bonding, by the channel's share of Ge", "what_changes": "the channel's share of Ge", "about": "These values are gathered from the members' own records, and the series may have further members that aren't given here. A pair of members is compared in the methods that have both. The methods disagree on it if two put it in opposite orders, each by more than any stated margin, and it's otherwise too close to tell if one is within that margin. Signs are counted likewise. A percentage is null where the mean size is within the margin. Agreement between methods doesn't show that they're right.", "quantities": [{"quantity": "the energy that passivation takes up, in eV, with atoms exchanged with their elements and the Fermi level at mid-gap in the material that each member names", "methods_and_checks": [{"for": ["0%: a dangling bond on Si, backed by three O, with Si"], "about": "Plane-wave PAW DFT, with waves that fade out about a cutoff of 510 eV and end at 561, the one k-point (¼, ¼, ¼) and 0.01 eV of Gaussian smearing. The meta-GGA r²SCAN and the screened hybrid HSE06 each relaxed all the atoms, at a fixed lattice. The learned potential PET-MAD proposed the forms. Each defect is in its lowest held charge, and a group such as OH is whole unless a note says otherwise. A layer's band edges are calculated apart, in the same functional on a k-mesh, and lined up by the potential at its inner atoms. They are the bulk material's, and lack a thin layer's confinement, though a monolayer's are those of the lone sheet. A crystal's have r²SCAN's shift from spin–orbit coupling, which nothing else has, and a glass's lie in the tails of its bands. Against 10 measured activation energies of H₂'s reaction with dangling bonds and of the H's loss, with zero-point terms, HSE06 was 0.35 eV off on average (16% of their size). That missed our marks, but beat predicting no change between like cases. The others' mean misses were: HISS 0.36 eV (17%), r²SCAN 0.39 eV (18%). At the Si and Ge of a channel, its barriers counted from H₂ in the gas were on average 0.33 eV too low (21%), and its energies to free an H atom 0.48 eV too high (18%). Some of the measured barriers count from H₂ dissolved in the oxide, which could move that first error by 0.1 eV (6%) either way. Those are all in Si, SiGe, SiC or SiO₂, and no other material's, passivant's or step's energy was checked. r²SCAN's anharmonic X–H stretches were on average 2.6% from 12 measured ones, some of them on free surfaces. That failed our check, as it did no better between like cases than predicting no change. Against 10 measured levels of dangling bonds at Si and SiC under SiO₂, HSE06 was 0.58 eV off on average (28% of the gap). That failed our check, as it did no better between like cases than predicting no change. On Si its +1/0 levels were on average 0.31 eV too low (28%), and its 0/−1 levels 0.13 eV too high (12%). On SiC those of a C adatom over a second-layer C, which may not be the measured centre, were 2.01 eV too high (62%). Against 46 measured levels of main-group defects in bulk crystals, placed in the middle of such stacks' channels, HSE06 gave a value for 43, and was 0.13 eV off on average (7% of the gap). That missed our marks, but beat predicting no change between like cases. Against 24 measured levels of transition metals placed likewise, HSE06 was 0.18 eV off on average (13% of the gap). That passed our check. Against 9 measured levels in insulators, which are less surely assigned, HSE06 gave a value for 7, and was 0.54 eV off on average (8% of the insulator's calculated gap), mostly too low. That missed our marks, but beat predicting no change between like cases. Against 36 measured valence offsets at insulators, HSE06 was 0.73 eV off on average (36% of their size), mostly too low. That missed our marks, but beat predicting no change between like cases. HSE06's isotropic hyperfine couplings were a median of 22% from 9 measured ones. That missed our marks, but beat predicting no change between like cases. For SiO₂ on Si(110), the HSE06 barrier for holes from Si into amorphous SiO₂, as a mean over its interfaces, is 0.91 eV (20%) under the median of 4 laboratories' measurements. For SiO₂ on Si(110), the HSE06 barrier for electrons from the valence edge of Si into amorphous SiO₂, as a mean over its interfaces, is 0.33 eV (8%) under the median of 2 laboratories' measurements."}, {"for": ["25%: a dangling bond on Si, backed by three O, with Si₀.₇₅Ge₀.₂₅"], "about": "Plane-wave PAW DFT, with waves that fade out about a cutoff of 510 eV and end at 561, the one k-point (¼, ¼, ¼) and 0.01 eV of Gaussian smearing. The meta-GGA r²SCAN and the screened hybrid HSE06 each relaxed all the atoms, at a fixed lattice. The learned potential PET-MAD proposed the forms. Each defect is in its lowest held charge, and a group such as OH is whole unless a note says otherwise. A layer's band edges are calculated apart, in the same functional on a k-mesh, and lined up by the potential at its inner atoms. They are the bulk material's, and lack a thin layer's confinement, though a monolayer's are those of the lone sheet. A crystal's have r²SCAN's shift from spin–orbit coupling, which nothing else has, and a glass's lie in the tails of its bands. Against 10 measured activation energies of H₂'s reaction with dangling bonds and of the H's loss, with zero-point terms, HSE06 was 0.35 eV off on average (16% of their size). That missed our marks, but beat predicting no change between like cases. The others' mean misses were: HISS 0.36 eV (17%), r²SCAN 0.39 eV (18%). At the Si and Ge of a channel, its barriers counted from H₂ in the gas were on average 0.33 eV too low (21%), and its energies to free an H atom 0.48 eV too high (18%). Some of the measured barriers count from H₂ dissolved in the oxide, which could move that first error by 0.1 eV (6%) either way. Those are all in Si, SiGe, SiC or SiO₂, and no other material's, passivant's or step's energy was checked. r²SCAN's anharmonic X–H stretches were on average 2.6% from 12 measured ones, some of them on free surfaces. That failed our check, as it did no better between like cases than predicting no change. Against 10 measured levels of dangling bonds at Si and SiC under SiO₂, HSE06 was 0.58 eV off on average (28% of the gap). That failed our check, as it did no better between like cases than predicting no change. On Si its +1/0 levels were on average 0.31 eV too low (28%), and its 0/−1 levels 0.13 eV too high (12%). On SiC those of a C adatom over a second-layer C, which may not be the measured centre, were 2.01 eV too high (62%). Against 46 measured levels of main-group defects in bulk crystals, placed in the middle of such stacks' channels, HSE06 gave a value for 43, and was 0.13 eV off on average (7% of the gap). That missed our marks, but beat predicting no change between like cases. Against 24 measured levels of transition metals placed likewise, HSE06 was 0.18 eV off on average (13% of the gap). That passed our check. Against 9 measured levels in insulators, which are less surely assigned, HSE06 gave a value for 7, and was 0.54 eV off on average (8% of the insulator's calculated gap), mostly too low. That missed our marks, but beat predicting no change between like cases. Against 36 measured valence offsets at insulators, HSE06 was 0.73 eV off on average (36% of their size), mostly too low. That missed our marks, but beat predicting no change between like cases. HSE06's isotropic hyperfine couplings were a median of 22% from 9 measured ones. That missed our marks, but beat predicting no change between like cases."}], "members": [{"member": "0%: a dangling bond on Si, backed by three O, with Si", "note": "At mid-gap HSE06 has the charge +1 when bare, and 0 with the passivant."}, {"member": "25%: a dangling bond on Si, backed by three O, with Si₀.₇₅Ge₀.₂₅", "note": "At mid-gap HSE06 has the charge +1 when bare, and 0 with the passivant. Bare: In r²SCAN the search found a lower electronic state for charge −1, whose energy is given without a relaxation of its own.", "r²SCAN": 0.8}]}]}